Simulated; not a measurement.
{"formula": "Ca5MgTe6", "space_group": "C2/m", "property": "point defect", "of": {"defect": "Te vacancy", "site": ["Te", "4i", 0.2592, 0, 0.7438]}, "method": {"name": "DD-RSH-CAM supercell at one k-point, with the atoms held where r²SCAN+rVV10 left them after a search in PBEsol, and corrected for its size", "program": "VASP 6.6.1, with our DFT code for the band gap and the permittivities, and pydefect 0.10.1 for the correction", "known_error": "Seven anion vacancies' levels were 0.2 eV from measured ones on average."}, "notes": ["Only the nearest neighbours are listed, so longer bonds may be left out.", "The remaining notes are on the crystal's structure and ground state.", "The gap in r²SCAN+rVV10 is typically 20 to 30% too narrow, by our tests.", "With spin–orbit coupling a gap in r²SCAN+rVV10 is usually too narrow, so it needn't be nearer the real one than the gap without."], "caution": "Some of these results are doubtful; see the notes after them.", "structure": {"cell": {"a": 7.693, "b": 13.328, "c": 7.691, "beta": 109.49}, "sites": [["Ca", "2a", 0, 0, 0], ["Ca", "4g", 0, 0.3307, 0], ["Ca", "4h", 0, 0.166, 0.5], ["Mg", "2d", 0, 0.5, 0.5], ["Te", "4i", 0.2592, 0, 0.7438], ["Te", "8j", 0.2425, 0.3384, 0.7435]], "relaxed_in": "r²SCAN+rVV10", "starting_structure": "a calculated one from the Alexandria database"}, "values": {"host_band_gap_eV": 2.78, "stable_charges": [2, 1, 0], "further_charges_may_be_stable": true, "transition_levels": [{"charges": "+2/+1", "above_valence_band_eV": 1.56, "below_conduction_band_eV": 1.21}, {"charges": "+1/0", "above_valence_band_eV": 1.88, "below_conduction_band_eV": 0.9}]}, "ground_state": {"method": "r²SCAN+rVV10", "program": "our DFT code", "energy_above_hull_meV_per_atom": 21, "magnetic_order": "none"}, "repeats": [{"of": "the study of a defect in DD-RSH-CAM", "report": ["Our DFT code repeated one DD-RSH-CAM run for each charge that counts, on the structure that was picked from VASP's runs, with its own PAW files. Counting from the valence-band top, it has (+2/+1) at 1.55 eV (1.56 eV); (+1/0) at 1.89 eV (1.88 eV). VASP's values are in brackets. The gap, the step from the supercell's k-point to the true valence-band top and the permittivity weren't repeated. Our DFT code's orbitals weren't examined, so VASP's runs decide which states count.", "VASP finds no acceptor level, and the states that our DFT code repeated give none."], "run_times": {"this_calculation": ["Our DFT code, DD-RSH-CAM single point, 4 runs (1 k-point): from 9.3 min (47 atoms, charged cell) to 16 min (47 atoms, spin-polarised, charged cell) on 16 vCPUs (Intel Xeon), summing to 47 min.", "pydefect, finite-size charge corrections, 2 runs: 2 s each on 4 vCPUs (Intel Xeon).", "Our DFT code, r²SCAN+rVV10 single point with band energies (12 atoms, 4×4×4 k-mesh, bands at 26 k-points): 16 s on 16 vCPUs (Intel Xeon).", "Together these used 13 vCPU-hours."]}}], "notes_on_the_results": {"notes": ["Charges from +2 to 0 were calculated, in a supercell of 48 atoms whose images lie 11.8 Å apart. There, at one mean-value k-point, away from Γ, VASP relaxed nine defect structures with PBEsol, and then, with r²SCAN+rVV10, the best at each charge that the defect held. A relaxation stops, often at its first step in the second functional, once it is predicted to gain under 4 meV more in the first or 8 meV in the second, and that gain is counted. One that runs out of steps may have up to 50 meV left. The size correction (after Kumagai and Oba) uses a static permittivity of 13.2 to 13.5 by axis. Of two sites it is on the one that is lowest at a charge of +2, by 0.13 eV in PBEsol. Its other charges were started only there, and on another site its levels may differ.", "VASP then ran DD-RSH-CAM on three of the defect's structures and on the perfect cell, with the atoms held. Those are the states that were stable in r²SCAN or might become so, and the hybrid hasn't tested any other charge. The valence-band top is the perfect cell's highest level, moved by r²SCAN's step from its k-point to the true top, and the gap of 2.8 eV is DD-RSH-CAM's by our DFT code. These values leave out spin–orbit coupling, which narrows the ground state's gap by 0.27 eV. DD-RSH-CAM's share of exact exchange falls from 100% at short range to 16% at long range, which is the inverse of the crystal's electronic permittivity, and is half way between at 0.4 Å.", "As the Fermi level rises through the gap, the defect's charge goes from +2 to +1, then 0. (+2/+1) lies 1.56 eV above the valence-band top and 1.21 eV below the conduction-band bottom. (+1/0) lies 1.88 eV above the valence-band top and 0.90 eV below the conduction-band bottom. No negative state was found to be stable in the gap.", "Counting from the valence-band top, the study from r²SCAN+rVV10's energies, in HSE06's gap of 2.4 eV, has (+2/+1) at 1.26 eV; (+1/0) at 1.72 eV. That puts (+2/+1) 1.11 eV and (+1/0) 0.65 eV below HSE06's conduction-band bottom.", "At a charge of +2, its nearest Mg (at first 3.04 Å away) moves about 0.4 Å outwards, and its 5 nearest Ca (at first 3.15 to 3.24 Å away) move about 0.25 Å outwards. At a charge of +1, with one unpaired electron and 59% of the atoms' spin on five Ca and three Te, its nearest Mg (at first 3.04 Å away) moves about 0.3 Å outwards, and its 5 nearest Ca (at first 3.15 to 3.24 Å away) move about 0.05 Å outwards. At a charge of 0, one Mg atom nearby moves 1.1 Å towards the site, and then has 4 Te at 3.22 Å and 4 Ca at 3.75 to 3.80 Å.", "No run was made at a negative charge, since the search stops where PBEsol shows no level of the defect's own for more electrons, so such a state isn't ruled out."]}, "run_times": {"this_property": ["Our DFT code, r²SCAN DFPT permittivity and Born charges with their ground state (12 atoms, 36 k-points, further k-points of its own for the field's response): 39 s on 16 vCPUs (AMD EPYC).", "Our DFT code, RPA@r²SCAN dielectric matrix at one q-point with its ground state (12 atoms, 1 k-point, 1,551 empty bands, 150 eV screening cutoff): 54 s on 16 vCPUs (Intel Xeon).", "Our DFT code, DD-RSH-CAM single point (12 atoms, 3×3×3 k-mesh): 1.9 min on 16 vCPUs (Intel Xeon).", "Our DFT code, DD-RSH-CAM's screened stand-in single point with band energies, 2 runs (12 atoms, 3×3×3 k-mesh): 2.5 min (bands at 3 k-points) and 3.1 min (bands at 1 k-point) on 16 vCPUs (Intel Xeon).", "Our DFT code, r²SCAN single point, 2 runs (12 atoms): 12 s (3×3×3 k-mesh) and 20 s (5×5×5 k-mesh) on 4 vCPUs (AMD EPYC).", "Our DFT code, r²SCAN single point with band energies (12 atoms, 3×3×3 k-mesh, bands at 73 k-points): 13 s on 16 vCPUs (AMD EPYC).", "Our DFT code, r²SCAN single point with band energies, 2 runs (12 atoms, 3×3×3 k-mesh): 17 s (bands at 23 k-points) and 18 s (bands at 32 k-points) on 4 vCPUs (AMD EPYC).", "Our DFT code, HSE06 single point with band energies, 2 runs (12 atoms, 3×3×3 k-mesh): 82 s (bands at 1 k-point) and 2.7 min (bands at 3 k-points) on 16 vCPUs (AMD EPYC).", "Our DFT code, r²SCAN single point with band energies (12 atoms, 4×4×4 k-mesh, bands at 4 k-points): 11 s on 4 vCPUs (AMD EPYC).", "Our DFT code, r²SCAN DFPT Γ-point phonons, permittivity and Born charges with their ground state (12 atoms, 36 k-points, further k-points of its own for the field's response): 73 s on 16 vCPUs (AMD EPYC).", "pydefect, finite-size charge corrections, 10 runs: 1 to 3 s each on 4 vCPUs, summing to 21 s.", "Its runs, timed or not, include those on the perfect crystal, and the semilocal search for the defect's structures."]}}